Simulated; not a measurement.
{"formula": "RbPaBr5", "space_group": "C2/c", "property": "relaxed structure and formation energy", "method": {"name": "r²SCAN+rVV10", "program": "dft", "known_error": "On compounds of Pa to Cm in our tests, with or without rVV10, it missed over 50 measured formation enthalpies by 0.07 to 0.08 eV per atom and 147 volumes by 2.2% on average. Its competing phases and elements may have used any of our builds. Put on one zero, their energies agreed within 0.13 meV per atom in nine of ten, but about one magnetic run in fifty ended in another state."}, "notes": ["The values with spin–orbit coupling rest on a further run, with no atom moved and the spins started along c. All the others leave it out. With Pa to Cm we haven't tested the coupling's effect on the formation energy against measurement, and it can differ much between functionals and between programs.", "The hull is built from a list of measured and predicted phases of these elements, in the same method. Most of those were relaxed by a learned potential and then loosely by DFT, which in a few left the potential's cell as it was.", "In our tests the cohesive energies of Th to Cm missed by up to 1 eV per atom.", "A label such as Br1 counts that element's sites, in the structure's order.", "The formation energy is relative to bcc Rb, tetragonal Pa and solid Br₂.", "Our list of phases has no other structure of this formula, so none was compared.", "Few compounds of Pa have been made, so a missing competing phase is likelier than usual.", "A partly filled 5f shell has several states in r²SCAN, and a calculation can end in one that is up to 0.1 eV per atom above the lowest, with another gap and another ranking of the magnetic orders.", "The moments on protactinium are the spins alone, without the orbital moment, which opposes the spin and is usually as large or larger. The real moments on protactinium, and their order, may be quite different, or they may vanish.", "Protactinium has no stable isotope, so this crystal is radioactive.", "With spin–orbit coupling a gap in r²SCAN+rVV10 is usually too narrow, so it needn't be nearer the real one than the gap without.", "r²SCAN+rVV10 can choose the wrong magnetic order, or give one to a crystal that really has none."], "caution": "Some of these results are doubtful; see the notes after them.", "structure": {"cell": {"a": 12.444, "b": 7.704, "c": 11.69, "beta": 114.33}, "sites": [["Rb", "4e", 0, 0.5031, 0.25], ["Pa", "4a", 0, 0, 0], ["Br", "4e", 0, 0.0378, 0.25], ["Br", "8f", 0.1207, 0.3113, 0.04], ["Br", "8f", 0.2042, 0.1827, 0.6203]], "relaxed_in": "r²SCAN+rVV10", "before_relaxation": {"source": "a calculated one from the Alexandria database", "space_group": "C2/c", "cell": {"a": 13.297, "b": 9.182, "c": 11.5, "beta": 113.8}, "sites": [["Rb", "4e", 0, 0.4651, 0.25], ["Pa", "4a", 0, 0, 0], ["Br", "4e", 0, 0.0583, 0.25], ["Br", "8f", 0.0728, 0.2859, 0.005], ["Br", "8f", 0.2132, 0.0973, 0.6135]]}}, "values": {"formation_energy_eV_per_atom": -1.763, "energy_above_hull_meV_per_atom": 59, "cohesive_energy_eV_per_atom": 3.92, "band_gap_eV": 1.08, "gap_is_direct": true, "least_direct_gap_eV": 1.08, "density_g_per_cm3": 4.66, "volume_Å3_per_atom": 36.47, "magnetic_order": "antiferromagnetic", "kind_of_order_is_decided_in_this_method": false, "net_moment_μB_per_formula_unit": 0.0, "formation_energy_with_spin_orbit_eV_per_atom": -1.759, "band_gap_with_spin_orbit_eV": 0.88, "dimensions_of_bonding": 3, "is_polar": false, "nearest_neighbours_Å": {"Pa–Br": 2.73, "Rb–Br": 3.41}, "neighbours": {"Rb": "10 Br (7 at 3.41 to 3.67 and 3 at 4.12 to 4.22 Å) [2 more Br at 4.71 Å]", "Pa": "6 Br (2 at 2.73, 2 at 2.77 and 2 at 2.94 Å) [PaBr₆ octahedron, angles 85 to 95°]", "Br1": "2 Pa at 2.94 Å (169° apart) and 2 Rb at 3.58 and 4.12 Å", "Br2": "1 Pa at 2.77 Å and 2 Rb at 3.41 and 3.67 Å", "Br3": "1 Pa at 2.73 Å and 2 Rb at 3.65 and 4.22 Å"}, "lowest_mixture_of_other_formulas": [{"formula": "Rb2PaBr6", "space_group": "P2_1/c", "share_of_atoms": 0.643, "formation_energy_eV_per_atom": -1.897, "structure_is_from": "Alexandria"}, {"formula": "PaBr4", "space_group": "I4_1/a", "share_of_atoms": 0.357, "formation_energy_eV_per_atom": -1.688, "structure_is_by_analogy": true}], "energy_above_that_mixture_meV_per_atom": 59}, "notes_on_the_results": {"notes": ["DFT reaches this structure both by itself and after a learned potential has taken the relaxation's first steps. No distortion of lower symmetry was looked for, except any that an order of spins or orbitals brings, so the crystal may be unstable against one.", "The lowest orders that were compared lie within 1 meV per magnetic atom of each other, so in this method the crystal would order only below about 10 K, if at all, unless other pairs of spins couple more strongly.", "The crystal's relaxation moved far from the starting structure.", "Through its 6 Br, Pa shares corners with 2 Pa (Pa–Br–Pa 169°). That count leaves out Rb.", "The PaBr₄ in the mixture lies 4 meV per atom below a measured form, which is in space group I4_1/amd (COD 1527192).", "The magnetic order is undecided, since the lowest states are too close to rank with confidence.", "The gap depends on the order: in r²SCAN+rVV10 and on the same k-points, another state, with a net moment of 1.0 μB per formula unit, has a gap that is 0.11 eV narrower.", "The band gap is direct, at the zone-boundary point k = (1, 0, −0.5). The valence bands are as high at the zone-boundary point k = (0.5, 0.5, 0), to within 0.01 eV. r²SCAN puts the filled 5f levels of protactinium too high and the empty ones too low, so the real gap may be much wider than r²SCAN's, as it was by 1.5 to 2 eV in our tests of three dioxides. Here k is in the reciprocal axes of the conventional cell."]}, "run_times": {"relaxation_and_ground_state": ["The learned potential PET-MAD, first guess at the structure, which DFT may not use (14 atoms): 14 s on 4 vCPUs (AMD EPYC).", "r²SCAN+rVV10 single point, 2 runs (14 atoms): 21 s (48 k-points, light settings) and 42 s (18 k-points, spin-polarised) on 4 vCPUs (Intel Xeon).", "r²SCAN+rVV10 single point, 18 runs (spin-polarised): from 9 s (14 atoms, 4×4×4 k-mesh, light settings) to 45 s (28 atoms, 32 k-points, light settings) on 16 vCPUs, summing to 7.4 min.", "r²SCAN+rVV10 relaxation, 5 runs (14 atoms, spin-polarised): from 9 s (24 k-points, 2 steps) to 42 s (48 k-points, 7 steps) on 16 vCPUs, summing to 2.1 min.", "r²SCAN+rVV10 single point with band energies, 3 runs (14 atoms, spin-polarised): from 19 s (15 k-points, bands at 17 k-points) to 72 s (75 k-points, bands at 101 k-points) on 16 vCPUs (Intel Xeon), summing to 2.7 min.", "r²SCAN+rVV10+SOC single point with band energies, 2 runs (14 atoms, 15 k-points): 33 s (with a search for the band edges over many further k-points) and 50 s (bands at 17 k-points) on 16 vCPUs (Intel Xeon).", "Together these used 3.7 vCPU-hours."]}}